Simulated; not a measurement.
{"formula": "Rb3Na2ScF9", "space_group": "P-3m1", "property": "electric field gradients and quadrupole couplings", "method": {"name": "r²SCAN", "program": "dft", "known_error": "In our tests on 74 crystals, none a known magnet or with a U, 83 quadrupole couplings lay typically 10% from the measured ones, but small ones can be far off, and in four salts with nearly degenerate d orbitals Fe's Mössbauer splittings were mostly 1.6 to 3 times too large."}, "notes": ["The gradients are for atoms at rest. Vzz is the tensor's principal value of largest size. A coupling is the size of eQVzz/h, for the isotope's tabulated quadrupole moment Q (Stone, IAEA, INDC(NDS)-0833, 2021). A site's number counts its element's sites in the structure's order.", "The gradients are those of the magnetic state, whose order, uneven filling of the orbitals or slight distortion can give a site a gradient or an asymmetry that the structure's symmetry forbids. Where it makes a site's atoms differ, the largest is given. An NQR line leaves out the hyperfine field of that order, which would split it.", "The remaining notes are on the crystal's structure and ground state.", "r²SCAN can give a metal moments that are too large, or that the real one lacks, and can choose the wrong order."], "caution": "Some of these results are doubtful; see the notes after them.", "structure": {"cell": {"a": 6.019, "c": 7.673}, "sites": [["Rb", "1a", 0, 0, 0], ["Rb", "2d", "1/3", "2/3", 0.3256], ["Na", "2d", "1/3", "2/3", 0.8125], ["Sc", "1b", 0, 0, 0.5], ["F", "3e", 0.5, 0, 0], ["F", "6i", 0.1572, 0.8428, 0.6519]], "relaxed_in": "r²SCAN", "starting_structure": "a calculated one from the Alexandria database"}, "values": {"sites": {"Rb1": {"Vzz_1e21_V_per_m2": 1.67, "asymmetry": 0.0, "isotope": "87Rb", "quadrupole_coupling_size_MHz": 5.4, "highest_NQR_line_MHz": 2.7}, "Rb2": {"Vzz_1e21_V_per_m2": 0.49, "asymmetry": 0.0, "isotope": "87Rb", "quadrupole_coupling_size_MHz": 1.59, "highest_NQR_line_MHz": 0.794}, "Na": {"Vzz_1e21_V_per_m2": -0.21, "asymmetry": 0.0, "Vzz_axis": "along c", "isotope": "23Na", "quadrupole_coupling_size_MHz": 0.537, "highest_NQR_line_MHz": 0.268}, "Sc": {"Vzz_1e21_V_per_m2": -0.19, "asymmetry": 0.0, "isotope": "45Sc", "quadrupole_coupling_size_MHz": 0.985, "highest_NQR_line_MHz": 0.211}, "F1": {"Vzz_1e21_V_per_m2": 15.6, "asymmetry": 0.12}, "F2": {"Vzz_1e21_V_per_m2": 1.85, "asymmetry": 0.0}}}, "ground_state": {"method": "r²SCAN", "program": "dft", "energy_above_hull_meV_per_atom": 39, "magnetic_order": "ferromagnetic", "kind_of_order_is_decided_in_this_method": false}, "notes_on_the_results": {"notes": ["At Rb1, Rb2, Sc, F1 and F2, a coarser mesh of k-points may change the gradient by up to a quarter, or by 0.04 × 10²¹ V/m² where it is small.", "The remaining notes are on the crystal's structure and ground state.", "The magnetic order is undecided, since the lowest states are too close to rank with confidence.", "The ground state's Fermi level lies about 0.1 eV below a gap of about 7.5 eV, with 1 hole between them for every 15 atoms. The crystal's carriers and moments are those of holes in its anions' p bands. A functional without exact exchange spreads such holes too far, and so can a hybrid on the same symmetric structure. A real crystal would probably trap them, on single anions or in bonds between two, and not be a magnetic metal."]}, "run_times": {"this_property": ["r²SCAN single point with electric field gradients, 2 runs (15 atoms, spin-polarised): 20 s (448 k-points) and 63 s (972 k-points) on 16 vCPUs (Intel Xeon)."]}}